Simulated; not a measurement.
{"formula": "CrSb2", "space_group": "Pnnm", "property": "relaxed structure and ground state", "method": {"name": "rev-vdW-DF2", "program": "VASP 6.6.1", "in_general": "The crystal is relaxed with density functional theory in VASP, a plane-wave PAW code, using rev-vdW-DF2, a nonlocal van der Waals functional, with spin. DFT starts from a learned potential's guess (PET-MAD or PET-OMat) where that lies near the starting structure, and from the starting structure too where the guess goes far. A few collinear magnetic orders are tried wherever a moment survives, and the relaxation keeps the starting symmetry unless such an order lowers it. All this is at 0 K, for perfectly ordered crystals, without zero-point energy, spin–orbit coupling or a Hubbard U. VASP gives the energies, forces and stresses, and our own optimiser moves the atoms and the cell, with the stress corrected for the finite cutoff.", "caveats": ["This functional's exchange is a GGA's, which makes a magnetic insulator's gap far too narrow, or closes it. In our test rev-vdW-DF2 gave NiCl₂ 1.0 eV, where HSE06 gave 4.2."]}, "notes": ["This functional's exchange is a GGA's, which makes a magnetic insulator's gap far too narrow, or closes it. In our test rev-vdW-DF2 gave NiCl₂ 1.0 eV, where HSE06 gave 4.2."], "structure": {"cell": {"a": 6.011, "b": 6.871, "c": 3.3}, "sites": [["Cr", "2a", 0, 0, 0], ["Sb", "4g", 0.1826, 0.3624, 0]], "relaxed_in": "rev-vdW-DF2", "starting_structure": "a measured one from the Crystallography Open Database", "before_relaxation": {"space_group": "Pnnm", "cell": {"a": 6.027, "b": 6.874, "c": 3.272}, "sites": [["Cr", "2a", 0, 0, 0], ["Sb", "4g", 0.1764, 0.3638, 0]]}}, "values": {"volume_Å3_per_atom": 22.72, "density_g_per_cm3": 7.2, "formation_energy_eV_per_atom": 0.071, "band_gap_eV": 0.0, "magnetic_order": "antiferromagnetic", "net_spin_moment_μB_per_formula_unit": 0.0, "largest_atomic_spin_moment_μB": 2.56}, "measured": ["Measured at an unlisted temperature: a = 6.027 Å, b = 6.874 Å and c = 3.272 Å (Acta Chemica Scandinavica A 33, 469, 1979; COD 9012573). The relaxed volume is 0.5% larger. In the measured cell, the relaxed fractional coordinates put every atom within 0.04 Å of its measured place."], "notes_on_the_results": {"notes": ["Relaxed CrSb₂: space group Pnnm, 6 atoms in the primitive cell, 22.72 Å³ per atom, 7.20 g/cm³", "Neighbours: Cr has 6 Sb (4 at 2.69 and 2 at 2.72 Å) and 2 Cr at 3.30 Å. Sb has 3 Cr (2 at 2.69 and 1 at 2.72 Å) and 1 Sb at 2.90 Å.", "Formation energy: 0.071 eV per atom, from antiferromagnetic bcc Cr (space group Im-3m) and rhombohedral Sb (space group R-3m).", "Magnetism: antiferromagnetic, with no net moment. Spins are opposed in all of the Cr–Cr pairs at 3.30 Å. The spins form alternating (011) layers, 3.0 Å apart. The moments within atomic spheres, whose radii are about 0.4 of each atom's shortest bond and so grow with it, are Cr ±2.56, Sb ±0.04 μB.", "This is the lowest state found from 20 collinear starts. On one structure close to the final one, rougher runs with fewer k-points give the states these energies in meV per Cr, by the share of Cr–Cr pairs that are opposed: this order (all at 3.30 Å, half at 4.85 Å, none at 6.01 Å and all at 6.86 Å), −180; all at 3.30 Å, half at 4.85 Å, none at 6.01 Å and 2/3 at 6.86 Å, −175; all at 3.30 Å, half at 4.85 Å, all at 6.01 Å and none at 6.86 Å, −174; half at 3.30 Å, 3/4 at 4.85 Å, half at 6.01 Å and 1/3 at 6.86 Å, −79; parallel, 0. With each relaxed and with the full k-points, this state lies 159 meV per Cr below parallel spins. The list leaves out further states, from +24 up.", "This order strains the crystal by up to 0.5% and shifts atoms by up to 0.01 Å, which is averaged out in the structure above.", "Band gap (rev-vdW-DF2): none, or under 0.05 eV, as the valence and conduction bands touch or nearly do. They are at most 0.04 eV apart, and the search goes no further. The density of states at the Fermi level, averaged over about 0.1 eV, is 0.08 per eV per atom."]}, "run_times": {"this_calculation": ["VASP, rev-vdW-DF2 single point, 29 runs: from 50 s (6 atoms, 32 k-points, spin-polarised, light settings) to 11 min (12 atoms, 192 k-points, spin-polarised) on 16 vCPUs, summing to 98 min.", "VASP, rev-vdW-DF2 single point, 6 runs (24 atoms, spin-polarised): from 8.7 min (48 k-points, light settings) to 38 min (96 k-points) on 32 vCPUs, summing to 1.7 h.", "The learned potential PET-OMat, finite-difference Hessian to precondition DFT's relaxation, 4 runs: from 8 s (12 atoms) to 9 s (24 atoms) on 4 vCPUs (Intel Xeon), summing to 35 s.", "VASP, rev-vdW-DF2 relaxation, 3 runs (spin-polarised): from 7.2 min (6 atoms, 144 k-points, 4 steps) to 23 min (12 atoms, 105 k-points, 5 steps) on 16 vCPUs, summing to 53 min.", "VASP, rev-vdW-DF2 relaxation (24 atoms, 20 k-points, spin-polarised, 5 steps): 72 min on 32 vCPUs (AMD EPYC).", "VASP, rev-vdW-DF2 single point with band energies (12 atoms, 192 k-points, bands at 229 k-points, spin-polarised): 43 min on 16 vCPUs (AMD EPYC).", "Together these used 144 vCPU-hours."]}}